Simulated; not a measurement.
{"formula": "Na2UW2O10", "space_group": "P-1", "property": "refractive index and optical absorption", "method": {"name": "r²SCAN by independent particles, moved to HSE06's gap, without excitons, local fields, phonons or spin–orbit coupling", "program": "dft", "known_error": "In our tests on 54 crystals with direct gaps over 1.2 eV, it missed the refractive index measured below the gap by 3% on average, while Abbe numbers were about a quarter too high, and absorption near the edge was often only half the measured."}, "notes": ["The onsets share the error of HSE06's gap.", "Coordinates of k are in the reciprocal axes of the conventional cell.", "The remaining notes are on the crystal's structure and ground state.", "Where empty 5f levels set the gap, that in r²SCAN can be far narrower than a hybrid functional's, and we haven't tested it against measurement.", "With spin–orbit coupling a gap in r²SCAN is usually too narrow, so it needn't be nearer the real one than the gap without."], "caution": "Some of these results are doubtful; see the notes after them.", "structure": {"cell": {"a": 6.654, "b": 7.554, "c": 8.495, "alpha": 89.95, "beta": 86.31, "gamma": 73.35}, "sites": [["Na", "2i", 0.0888, 0.1058, 0.2991], ["Na", "2i", 0.1029, 0.5944, 0.3038], ["U", "2i", 0.4944, 0.2506, 0.52], ["W", "2i", 0.3322, 0.0449, 0.8639], ["W", "2i", 0.3348, 0.5427, 0.8629], ["O", "2i", 0.0716, 0.1237, 0.8169], ["O", "2i", 0.0762, 0.593, 0.811], ["O", "2i", 0.2094, 0.322, 0.4994], ["O", "2i", 0.2187, 0.8222, 0.467], ["O", "2i", 0.3241, 0.0686, 0.0746], ["O", "2i", 0.3249, 0.5186, 0.0732], ["O", "2i", 0.3437, 0.7904, 0.8597], ["O", "2i", 0.4028, 0.2746, 0.8152], ["O", "2i", 0.4845, 0.9848, 0.6505], ["O", "2i", 0.4895, 0.5219, 0.6504]], "relaxed_in": "r²SCAN", "starting_structure": "a measured one from the Crystallography Open Database"}, "values": {"refractive_index_at_long_wavelengths": 1.98, "electronic_permittivity": 3.93, "refractive_index_at_589_nm": 2.03, "refractive_index_at_589_nm_by_polarisation": {"at 42° from a": 1.96, "at 28° from b": 2.06, "at 42° from c": 2.07}, "birefringence_at_long_wavelengths": 0.094, "birefringence_at_589_nm": 0.102, "abbe_number": 29, "onset_of_direct_absorption_at_1_per_μm_eV": 4.32, "onset_above_band_gap_eV": 0.21, "onset_of_direct_absorption_at_10_per_μm_eV": 4.79, "direct_absorption_at_589_nm_per_μm": 0, "efficiency_of_an_ideal_solar_cell_0.5_μm_thick_by_direct_absorption_percent": 0.0}, "ground_state": {"method": "r²SCAN", "program": "dft", "energy_above_hull_meV_per_atom": 0, "magnetic_order": "none"}, "notes_on_the_results": {"notes": ["Every transition is moved up by 1.72 eV, which makes the least direct gap 4.13 eV, as in HSE06. The band gap in HSE06 is 4.11 eV, and without phonons nothing is absorbed between the two.", "The transition across r²SCAN's least direct gap, at the zone-boundary point k = (0, 0, 0.5), is forbidden or nearly so: its Kane energy 2|p|²/m is under 0.01 eV. The first transition at that point whose mean Kane energy is 1 eV or more lies 2.51 eV higher.", "Some polarisation reaches 1 per μm at 4.26 eV, and at 4.70 eV all of them do, a spread of 0.44 eV. The first polarisation lies at 34° from c and the last at 19° from a, 83° apart.", "Up to 11 eV, the mean ε₂, smoothed, has peaks of 2.4 at 5.2 eV and 5.3 at 7.7 eV.", "With an empty 5f shell, the real absorption can begin far under HSE06's gap. UO₃'s begins about 1 eV under it (Wei et al., Chem. Sci. 16, 6744, 2025), and uranyl salts absorb from 2.5 eV (Skrodzki et al., Sci. Rep. 8, 11629, 2018), though our HSE06 gives UO₂F₂ a gap of 5.0 eV. If p, d or f levels of uranium and W form a band edge, spin–orbit coupling mixes them, which can brighten a weak or forbidden transition, though not one that parity forbids, and can shrink the spread between polarisations. r²SCAN misplaces the f levels of uranium, so the transitions from or to them are unreliable.", "Spin–orbit coupling, which is left out, narrows the least direct gap by 0.30 eV, and may move the onsets by as much.", "A uranyl group also absorbs light from about 2.5 eV (Skrodzki et al., 2018, Sci. Rep. 8, 11629), by an excitation within the group, which a band gap leaves out."]}, "run_times": {"this_property": ["HSE06 single point with band energies (30 atoms, 24 k-points, bands at 4 k-points): 5.7 min on 16 vCPUs (AMD EPYC).", "r²SCAN single point with independent-particle optics, 2 runs (30 atoms, 48 k-points): 53 s (1 k-point for the optics, 87 empty bands) and 21 min (132 empty bands) on 16 vCPUs (AMD EPYC).", "Together these used 7.4 vCPU-hours."]}}